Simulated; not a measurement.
{"formula": "NdB6", "space_group": "Pm-3m", "property": "relaxed structure and ground state", "method": {"name": "revPBE", "program": "our DFT code", "in_general": "The crystal is relaxed with density functional theory in our DFT code, a plane-wave PAW code, using revPBE, a GGA functional, with spin. DFT starts from a learned potential's guess (PET-MAD or PET-OMat) where that lies near the starting structure, and from the starting structure too where the guess goes far. A few collinear magnetic orders are tried wherever a moment survives, and the relaxation keeps the starting symmetry unless such an order lowers it. All this is at 0 K, for perfectly ordered crystals, without zero-point energy, spin–orbit coupling, a Hubbard U or long-range dispersion forces.", "caveats": ["Holding 4f in the core can leave false steps in formation energy against La and Lu, which keep it in the valence. We haven't measured them in revPBE. A frozen 4f shell overstates the lanthanides' contraction. In our r²SCAN tests against measured cells, insulators' volumes were typically 2% too large with Pr or Nd and 1 to 2% too small with Dy to Tm, against 0.5% too large with Y, La or Lu.", "Our PAW files hold the 4f electrons of Nd in the core, as those of a trivalent ion, so its 4f moments and levels are left out unless a method treats that shell by name."]}, "notes": ["Nd is calculated as trivalent, with its 4f electrons held in the core, so their moment and levels are left out. Its PAW file is pslibrary's, regenerated by Quantum ESPRESSO 7.5's atomic code with an added f projector that was set by agreement with VASP.", "Holding 4f in the core can leave false steps in formation energy against La and Lu, which keep it in the valence. We haven't measured them in revPBE. A frozen 4f shell overstates the lanthanides' contraction. In our r²SCAN tests against measured cells, insulators' volumes were typically 2% too large with Pr or Nd and 1 to 2% too small with Dy to Tm, against 0.5% too large with Y, La or Lu."], "structure": {"cell": {"a": 4.156}, "sites": [["Nd", "1a", 0, 0, 0], ["B", "6f", 0.1996, 0.5, 0.5]], "relaxed_in": "revPBE", "starting_structure": "a measured one from the Crystallography Open Database", "before_relaxation": {"space_group": "Pm-3m", "cell": {"a": 4.128}, "sites": [["Nd", "1a", 0, 0, 0], ["B", "6f", 0.207, 0.5, 0.5]]}}, "values": {"volume_Å3_per_atom": 10.25, "density_g_per_cm3": 4.84, "formation_energy_eV_per_atom": -0.465, "band_gap_eV": 0.0, "magnetic_order_without_4f_moments": "none"}, "measured": ["Measured at an unlisted temperature: a = 4.128 Å (Blum and Bertaut, Acta Crystallographica 7, 81, 1954; COD 2311004). The relaxed volume is 2.0% larger. In the measured cell, the relaxed fractional coordinates put every atom within 0.04 Å of its measured place."], "notes_on_the_results": {"notes": ["Relaxed NdB₆: space group Pm-3m, 7 atoms in the primitive cell, 10.25 Å³ per atom, 4.84 g/cm³", "Neighbours: Nd has 24 B at 3.05 Å. B has 5 B (1 at 1.66 and 4 at 1.77 Å) and 4 Nd at 3.05 Å.", "Formation energy: −0.465 eV per atom, from double hcp Nd (space group P6_3/mmc) and α-rhombohedral B (space group R-3m).", "Magnetism: no moments survive from a start with parallel spins. Nd's 4f moment is left out, since its 4f electrons are held in the core.", "Band gap (revPBE): none, so it is a metal. The density of states at the Fermi level, averaged over about 0.1 eV, is 0.11 per eV per atom."]}, "run_times": {"this_calculation": ["Our DFT code, revPBE single point, 4 runs (7 atoms): from 1 s (500 k-points, light settings) to 2 s (500 k-points, spin-polarised, light settings) on 4 vCPUs (AMD EPYC), summing to 7 s.", "Our DFT code, revPBE relaxation (7 atoms, 9×9×9 k-mesh, 6 steps): 6 s on 4 vCPUs (AMD EPYC).", "Our DFT code, revPBE single point with band energies (7 atoms, 686 k-points, bands at 118 k-points): 5 s on 4 vCPUs (AMD EPYC).", "Together these used 72 vCPU-seconds."]}}